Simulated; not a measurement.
{"formula": "KCeP4O12", "space_group": "P2_1/c", "property": "band gap", "method": {"name": "HSE06, without phonons or spin–orbit coupling", "program": "dft", "known_error": "We have no test on such magnets, and in our tests on 44 magnetic insulators of 3d metals HSE06 missed the measured gap by 0.7 eV on average."}, "notes": ["The remaining notes are on the crystal's structure and ground state.", "r²SCAN+U can choose the wrong magnetic order, or give one to a crystal that really has none."], "caution": "The crystal's structure or ground state is in some doubt; see the notes after the results.", "values": {"band_gap_eV": 4.81, "gap_type": "direct", "valence_top_at": "Γ", "conduction_bottom_at": "Γ", "least_direct_gap_eV": 4.81, "sizes_of_the_largest_moments_within_atomic_spheres_μB": {"Ce": 0.95}}, "structure": {"cell": {"a": 7.434, "b": 13.29, "c": 12.606, "beta": 126.07}, "sites": [["K", "4e", 0.066, 0.2248, 0.0687], ["Ce", "4e", 0.4679, 0.217, 0.9769], ["P", "4e", 0.012, 0.5978, 0.2458], ["P", "4e", 0.1041, 0.6132, 0.7424], ["P", "4e", 0.3548, 0.6258, 0.1996], ["P", "4e", 0.4549, 0.0889, 0.701], ["O", "4e", 0.0709, 0.5152, 0.8012], ["O", "4e", 0.1045, 0.1398, 0.8874], ["O", "4e", 0.108, 0.6203, 0.1629], ["O", "4e", 0.1906, 0.6026, 0.39], ["O", "4e", 0.1896, 0.1617, 0.3075], ["O", "4e", 0.2039, 0.6899, 0.8485], ["O", "4e", 0.2783, 0.579, 0.7131], ["O", "4e", 0.3448, 0.7073, 0.1153], ["O", "4e", 0.3713, 0.156, 0.5863], ["O", "4e", 0.3755, 0.5225, 0.1429], ["O", "4e", 0.3915, 0.1116, 0.7908], ["O", "4e", 0.4761, 0.1319, 0.1558]], "relaxed_in": "r²SCAN+U (U = 1 eV on Ce)", "starting_structure": "a calculated one from the Materials Project"}, "ground_state": {"method": "r²SCAN+U", "program": "dft", "energy_above_hull_meV_per_atom": 0, "band_gap_eV": 2.03, "magnetic_order": "ferromagnetic", "kind_of_order_is_decided_in_this_method": false}, "notes_on_the_results": {"notes": ["Both edges belong to the majority spin.", "The remaining notes are on the crystal's structure and ground state.", "The magnetic order is undecided, since the lowest states are too close to rank with confidence."]}, "run_times": {"this_property": ["HSE06 single point with band energies (72 atoms, 6 k-points, bands at 7 k-points, spin-polarised): 24 min on 32 vCPUs (AMD EPYC)."]}}